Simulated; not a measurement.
{"formula": "NaTl2CdCl5", "space_group": "Cmc2_1", "property": "relaxed structure and formation energy", "method": {"name": "r²SCAN+rVV10", "program": "our DFT code"}, "notes": ["The values with spin–orbit coupling rest on a further run, with no atom moved. All the others leave it out. In our tests on six compounds, our DFT code and VASP differed by 0.01 eV per atom on average in the coupling's effect on the formation energy.", "The hull is built from a list of measured and predicted phases of these elements, in the same method. Most of those were relaxed by a learned potential and then loosely by DFT, which in a few left the potential's cell as it was.", "Without spin–orbit coupling, which lowers free atoms of Tl, Pb, Bi and Po, the cohesive energy is too high.", "A label such as Tl1 counts that element's sites, in the structure's order.", "The formation energy is relative to bcc Na, hcp Tl, hcp Cd and Cl₂ molecules.", "Our list of phases has no other structure of this formula, so none was compared.", "Without spin–orbit coupling, the gap in r²SCAN+rVV10 of a halide of Tl or Pb is typically about 10% too narrow.", "With spin–orbit coupling a gap in r²SCAN+rVV10 is usually too narrow, so it needn't be nearer the real one than the gap without."], "values": {"formation_energy_eV_per_atom": -1.466, "energy_above_hull_meV_per_atom": 48, "cohesive_energy_eV_per_atom": 2.99, "band_gap_eV": 3.3, "gap_is_direct": true, "least_direct_gap_eV": 3.3, "density_g_per_cm3": 4.93, "volume_Å3_per_atom": 26.98, "magnetic_order": "none", "formation_energy_with_spin_orbit_eV_per_atom": -1.425, "band_gap_with_spin_orbit_eV": 3.04, "least_direct_gap_with_spin_orbit_eV": 3.22, "dimensions_of_bonding": 3, "is_polar": true, "nearest_neighbours_Å": {"Na–Cl": 2.59, "Cd–Cl": 2.61, "Tl–Cl": 3.06}, "neighbours": {"Na": "5 Cl at 2.59 to 2.93 Å [distorted NaCl₅ trigonal bipyramid]", "Tl1": "8 Cl at 3.06 to 3.46 Å", "Tl2": "6 Cl at 3.06 to 3.34 Å [2 more Cl at 3.92 Å]", "Cd": "6 Cl at 2.61 to 2.69 Å [CdCl₆ octahedron, angles 83 to 97°]", "Cl1": "1 Na at 2.59 Å and 4 Tl at 3.06 Å", "Cl2": "1 Cd at 2.61 Å, 1 Na at 2.89 Å and 4 Tl (2 at 3.34 and 2 at 3.39 Å)", "Cl3": "2 Cd at 2.68 Å, 1 Na at 2.93 Å and 1 Tl at 3.31 Å", "Cl4": "2 Cd at 2.69 Å (97° apart) and 3 Tl (1 at 3.14 and 2 at 3.26 Å)", "Cl5": "2 Na at 2.61 Å, 1 Cd at 2.63 Å and 2 Tl at 3.23 and 3.46 Å"}, "shortest_distances_of_other_pairs_Å": {"Na–Cd": 3.93}, "lowest_mixture_of_other_formulas": [{"formula": "TlCdCl3", "space_group": "Pnma", "share_of_atoms": 0.556, "formation_energy_eV_per_atom": -1.38, "structure_is_from": "the Materials Project"}, {"formula": "NaCl", "space_group": "Fm-3m", "share_of_atoms": 0.222, "formation_energy_eV_per_atom": -2.147, "structure_is_from": "the Materials Project"}, {"formula": "TlCl", "space_group": "Pm-3m", "share_of_atoms": 0.222, "formation_energy_eV_per_atom": -1.214, "structure_is_from": "the Materials Project"}], "energy_above_that_mixture_meV_per_atom": 48}, "structure": {"cell": {"a": 4.022, "b": 17.424, "c": 13.86}, "sites": [["Na", "4a", 0, 0.0245, 0], ["Tl", "4a", 0, 0.3577, 0.1616], ["Tl", "4a", 0, 0.404, 0.7798], ["Cd", "4a", 0, 0.2876, 0.4412], ["Cl", "4a", 0, 0.0105, 0.6813], ["Cl", "4a", 0, 0.1389, 0.4645], ["Cl", "4a", 0, 0.1845, 0.0642], ["Cl", "4a", 0, 0.226, 0.8135], ["Cl", "4a", 0, 0.4337, 0.3926]], "relaxed_in": "r²SCAN+rVV10", "before_relaxation": {"source": "a calculated one from the Alexandria database", "space_group": "Cmc2_1", "cell": {"a": 4.131, "b": 17.667, "c": 14.617}, "sites": [["Na", "4a", 0, 0.0387, 0], ["Tl", "4a", 0, 0.3604, 0.1563], ["Tl", "4a", 0, 0.4133, 0.7896], ["Cd", "4a", 0, 0.279, 0.4274], ["Cl", "4a", 0, 0.0072, 0.6722], ["Cl", "4a", 0, 0.1322, 0.4579], ["Cl", "4a", 0, 0.1966, 0.0441], ["Cl", "4a", 0, 0.2327, 0.8034], ["Cl", "4a", 0, 0.427, 0.3922]]}}, "notes_on_the_results": {"notes": ["DFT reaches this structure both by itself and after a learned potential has taken the relaxation's first steps. No distortion of lower symmetry was looked for, except any that an order of spins or orbitals brings, so the crystal may be unstable against one.", "Through its 5 Cl, Na shares edges with 4 Tl and 2 Cd, and corners with 2 Na (Na–Cl–Na 101°), 5 Tl and 1 Cd. Through its 8 Cl, Tl1 shares faces with 3 Tl and 1 Cd, edges with 2 Na, 1 Tl and 2 Cd, and corners with 3 Na, 6 Tl and 2 Cd. Through its 6 Cl, Tl2 shares a face with 1 Tl, edges with 2 Na, 3 Tl and 2 Cd, and corners with 2 Na, 6 Tl (Tl–Cl–Tl 110 to 168°) and 1 Cd. Through its 6 Cl, Cd shares a face with 1 Tl, edges with 2 Na, 4 Tl and 2 Cd, and corners with 1 Na and 3 Tl.", "No moments survive from a start with parallel spins.", "The band gap is direct, at Γ."], "on_the_method": {"known_error": "On compounds with a large volume per atom in our tests, it missed measured formation enthalpies by 0.06 eV per atom and volumes by 1.7% on average. Its competing phases and elements may have used any of our builds. Put on one zero, their energies agreed within 0.13 meV per atom in nine of ten, but about one magnetic run in fifty ended in another state."}}, "run_times": {"relaxation_and_ground_state": ["The learned potential PET-MAD, first guess at the structure, which DFT may not use (18 atoms): 10 s on 4 vCPUs (AMD EPYC).", "Our DFT code, r²SCAN+rVV10 single point, 3 runs (18 atoms, 20 k-points): from 21 s to 39 s (spin-polarised) on 4 vCPUs (Intel Xeon), summing to 96 s.", "Our DFT code, r²SCAN+rVV10 relaxation, 4 runs (18 atoms): from 7 s (20 k-points, 4 steps) to 26 s (20 k-points, 7 steps) on 16 vCPUs, summing to 61 s.", "Our DFT code, r²SCAN+rVV10 single point with band energies (18 atoms, 20 k-points, bands at 54 k-points): 21 s on 16 vCPUs (Intel Xeon).", "Our DFT code, r²SCAN+rVV10 single point with band energies (18 atoms, 20 k-points, bands at 5 k-points): 23 s on 4 vCPUs (Intel Xeon).", "Our DFT code, r²SCAN+rVV10+SOC single point with band energies, 2 runs (18 atoms, 20 k-points): 32 s (with a search for the band edges over many further k-points) and 36 s (bands at 8 k-points) on 16 vCPUs (Intel Xeon).", "Together these used 49 vCPU-minutes."]}}